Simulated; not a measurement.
{"formula": "C22H16F6O2S2", "space_group": "P-1", "property": "orbital make-up of the electronic states", "method": {"name": "r²SCAN+rVV10, with Löwdin's projections of the states", "program": "our DFT code", "known_error": "In our tests on 61 crystals, our DFT code and VASP agreed within 0.05 eV on a centre and 1 point on a share nine times in ten, but another choice of orbitals often changes a share by 10 to 60% of itself, and typically moves a centre by 0.1 eV, or by 0.3 for an early metal's d and 0.7 for a metal's p."}, "notes": ["Our DFT code projects the states on free atoms' orbitals, made orthogonal by Löwdin's method, and our own script averages over energy, so counts and shares are approximate.", "A shell's centre is the mean energy of the middle 80% of its filled states, over all its element's atoms, and its marks are the means around their 10% and 90% points. Its count includes its share of the bonds, so a formally empty shell has one too.", "Energies are from the valence-band top, and states are counted down to −12 eV. A shell may have gaps between its marks, so its centre is a mean and needn't be a level. Weight in a distant band can pull a mark far out, and the centre too.", "The shares of the highest filled and the lowest empty state are means over any states that are degenerate with them. Those within 0.3 eV can differ, since a flatter band nearby can outweigh that state.", "The rest of the states lies in shells that aren't named, such as most elements' outer s, or in no orbital, as between the atoms.", "The remaining notes are on the crystal's structure and ground state.", "In a crystal of molecules, the gap in r²SCAN+rVV10 was typically 35 to 45% narrower than by G₀W₀ in our tests."], "caution": "Some of these results are doubtful; see the notes after them.", "values": {"filled_shells": {"C 2p": {"electrons_per_atom": 2.6, "centre_eV": -5.54, "lower_mark_eV": -10.1, "upper_mark_eV": -1.6}, "H 1s": {"electrons_per_atom": 0.7, "centre_eV": -6.08, "lower_mark_eV": -10.0, "upper_mark_eV": -3.5}, "O 2p": {"electrons_per_atom": 4.2, "centre_eV": -4.95, "lower_mark_eV": -8.6, "upper_mark_eV": -1.5}, "S 3p": {"electrons_per_atom": 3.9, "centre_eV": -3.34, "lower_mark_eV": -7.8, "upper_mark_eV": -1.5}, "F 2p": {"electrons_per_atom": 5.0, "centre_eV": -7.04, "lower_mark_eV": -10.5, "upper_mark_eV": -5.2}}, "shares_within_0.3_eV_of_the_valence_band_top_percent": {"C 2p": 65, "O 2p": 28, "H 1s": 3, "S 3p": 1, "the rest": 2}, "shares_within_0.3_eV_of_the_conduction_band_bottom_percent": {"C 2p": 88, "S 3p": 2, "F 2p": 1, "O 2p": 1, "the rest": 8}, "shares_of_the_highest_filled_state_percent": {"C 2p": 67, "O 2p": 27, "H 1s": 3, "S 3p": 1, "the rest": 1}, "shares_of_the_lowest_empty_state_percent": {"C 2p": 90, "S 3p": 2, "O 2p": 1, "the rest": 7}}, "structure": {"cell": {"a": 6.799, "b": 8.523, "c": 10.072, "alpha": 90.95, "beta": 109.15, "gamma": 114.6}, "sites": [["C", "2i", 0.0127, 0.4557, 0.1816], ["C", "2i", 0.1633, 0.9073, 0.6128], ["C", "2i", 0.1923, 0.7714, 0.5586], ["C", "2i", 0.3057, 0.1622, 0.939], ["C", "2i", 0.315, 0.526, 0.4083], ["C", "2i", 0.3558, 0.0563, 0.7025], ["C", "2i", 0.3656, 0.3946, 0.3682], ["C", "2i", 0.4145, 0.7808, 0.593], ["C", "2i", 0.394, 0.0672, 0.3182], ["C", "2i", 0.4216, 0.9309, 0.2637], ["C", "2i", 0.452, 0.6359, 0.5428], ["H", "2i", -0.01, 0.8969, 0.5861], ["H", "2i", 0.0743, 0.6837, 0.8154], ["H", "2i", 0.0406, 0.6567, 0.4901], ["H", "2i", 0.1178, 0.4993, 0.8688], ["H", "2i", 0.1272, 0.4775, 0.1215], ["H", "2i", 0.2193, 0.0534, 0.2924], ["H", "2i", 0.2653, 0.3151, 0.2628], ["H", "2i", 0.2711, 0.8149, 0.1956], ["O", "2i", 0.1398, 0.5572, 0.3214], ["S", "2i", 0.315, 0.2292, 0.7709], ["F", "2i", 0.1451, -0.0031, 0.9244], ["F", "2i", 0.2531, 0.2696, 1.005], ["F", "2i", 0.5091, 0.173, 0.0272]], "relaxed_in": "r²SCAN+rVV10", "starting_structure": "a measured one from the Crystallography Open Database"}, "ground_state": {"method": "r²SCAN+rVV10", "program": "our DFT code", "energy_above_hull_meV_per_atom": 257, "magnetic_order": "none"}, "notes_on_the_results": {"notes": ["What a shell has below the lowest energy that is counted, as in the 2s bands of N, O and F, is left out, so its count can be short. That limit may run through a band here, so the marks and centres of C 2p, H 1s and F 2p may depend on it.", "The remaining notes are on the crystal's structure and ground state.", "Its volume ends 9% smaller than in the measured structure from which it began. The calculation leaves out thermal and zero-point expansion."]}, "run_times": {"this_property": ["Our DFT code, r²SCAN+rVV10 single point with density of states (48 atoms, 48 k-points, 432-point k-mesh for the density of states): 1.9 min on 16 vCPUs (AMD EPYC)."]}}